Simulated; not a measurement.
{"formula": "PbMgCdF6", "space_group": "P-31c", "property": "refractive index and optical absorption", "method": {"name": "r²SCAN by independent particles, moved to HSE06's gap, without excitons, local fields, phonons or spin–orbit coupling", "program": "dft", "known_error": "In our tests on 54 crystals with direct gaps over 1.2 eV, it missed the refractive index measured below the gap by 3% on average, while Abbe numbers were about a quarter too high, and absorption near the edge was often only half the measured."}, "notes": ["If p, d or f levels of Pb form a band edge, spin–orbit coupling mixes them, which can shrink the spread between polarisations.", "The onsets share the error of HSE06's gap. In our tests on ten halides of Tl or Pb, HSE06 without spin–orbit coupling missed the measured gap by 0.3 eV on average, either way.", "In our tests on five halides of Tl or Pb, HSE06's gap with the coupling was 0.4 to 1.0 eV narrower than the measured one.", "The remaining notes are on the crystal's structure and ground state.", "Without spin–orbit coupling, the gap in r²SCAN of a halide of Tl or Pb is typically about 10% too narrow.", "With spin–orbit coupling a gap in r²SCAN is usually too narrow, so it needn't be nearer the real one than the gap without."], "caution": "Some of these results are doubtful; see the notes after them.", "values": {"refractive_index_at_long_wavelengths": 1.58, "electronic_permittivity": 2.5, "refractive_index_at_589_nm": 1.6, "refractive_index_at_589_nm_by_polarisation": {"across c": 1.6, "along c": 1.59}, "birefringence_at_long_wavelengths": 0.011, "birefringence_at_589_nm": 0.011, "abbe_number": 45, "onset_of_direct_absorption_at_1_per_μm_eV": 5.87, "onset_above_band_gap_eV": 0.24, "onset_of_direct_absorption_at_10_per_μm_eV": 6.32, "direct_absorption_at_589_nm_per_μm": 0, "efficiency_of_an_ideal_solar_cell_0.5_μm_thick_by_direct_absorption_percent": 0.0}, "structure": {"cell": {"a": 5.595, "c": 10.156}, "sites": [["Pb", "2b", 0, 0, 0], ["Mg", "2c", "1/3", "2/3", 0.25], ["Cd", "2d", "2/3", "1/3", 0.25], ["F", "12i", 0.0317, 0.3758, 0.1411]], "relaxed_in": "r²SCAN", "starting_structure": "a calculated one from the Alexandria database"}, "ground_state": {"method": "r²SCAN", "program": "dft", "energy_above_hull_meV_per_atom": 51, "magnetic_order": "none"}, "notes_on_the_results": {"notes": ["Every transition is moved up by 0.98 eV, which makes the least direct gap 5.86 eV, as in HSE06. The band gap in HSE06 is 5.63 eV, and without phonons nothing is absorbed between the two.", "The transition across r²SCAN's least direct gap, at Γ, is allowed: its Kane energy 2|p|²/m is 2.15 eV, as a mean over polarisations (0.00 across c and 6.5 along c).", "Some polarisation reaches 1 per μm at 5.86 eV, and at 6.28 eV all of them do, a spread of 0.42 eV. By axis, it is first reached at 6.28 eV across c and 5.86 eV along c.", "Up to 13 eV, the mean ε₂, smoothed by 0.1 eV, has peaks of 2.0 at 6.7 eV, 3.2 at 8.1 eV and 1.7 at 10.0 eV.", "Spin–orbit coupling, which is left out, narrows the least direct gap by 0.27 eV, and may move the onsets by as much."]}, "run_times": {"this_property": ["HSE06 single point with band energies (18 atoms, 32 k-points, bands at 2 k-points): 33 s on 16 vCPUs (Intel Xeon).", "r²SCAN single point with independent-particle optics (18 atoms, 75 k-points, 144 bands, k·p interpolation between the k-points): 67 s on 4 vCPUs (Intel Xeon).", "r²SCAN single point with independent-particle optics (18 atoms, 75 k-points, 1 k-point for the optics, 36 empty bands): 22 s on 4 vCPUs (Intel Xeon).", "Together these used 15 vCPU-minutes."]}}